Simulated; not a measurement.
{"title": "The residual resistivity of Ni3Al (L12) with Al on sites of Ni, 2.9 for each 100 of all its sites, which is 4% of its Ni sites", "composition, at.%": {"Al": 27.9, "Ni": 72.1}, "the perfect crystal": "Ni3Al (L12), Pm-3m (221)", "series": ["The residual resistivity of Ni3Al (L12) with Al on sites of Ni", "The residual resistivity of Ni3Al (L12) with defects, about 3 for each 100 of all the crystal's sites", "The residual resistivity of aluminides with Al on sites of the other element, about 3 for each 100 of all the crystal's sites"], "method": "The Kubo–Greenwood formula, summed by our own script on the levels and velocities of plane-wave PAW DFT in VASP 6.6.1, in PBEsol, r²SCAN and LDA, all on structures that PBEsol relaxed at 400 eV on 2×2×2 k-points. Each method has one self-consistent run on each cell, on 8 other inequivalent k-points, at 400 eV, with a Gaussian smearing of 0.1 eV and the PBE PAW datasets Al and Ni. The moments are collinear and began parallel, but were free to turn over, and no other magnetic order was tried. Each spin's resistivity is fitted alone, and the two are combined in parallel, as if no spin flipped. PBEsol comes first, since r²SCAN tends to overestimate metals' moments. Since weak moments are easily lost, each run's charge first settled without spin, and moments of 0.4 μB on each Ni then had 20 steps of plain mixing, before Pulay's. The atoms' relaxation lacked that care, and may have had smaller moments or none. A periodic cell conducts perfectly by itself, so each one's conductivity, as a mean over directions, was summed with an added scattering rate η of 0.1 to 0.5 eV (a Lorentzian's half width), and fitted to 1/(ρ + aη) + cη. The result is the cells' mean ρ, and the extrapolation is our own. The atoms are at rest, so it leaves out phonons, as well as grain boundaries, surfaces, spin–orbit coupling and localisation beyond the cell.", "structures found by": "Three supercells of different shapes each had 52 Al and 156 Ni sites. In each, 6 random Ni atoms were replaced by Al. Each cell was shaken and relaxed on the learned potential PET-MAD, and PBEsol then relaxed its atoms and its cell. The disorder is frozen in, and wasn't annealed. We didn't calculate whether the crystal would hold so much, or would hold it in this form, so a real film may instead have other defects, clusters or a second phase.", "our tests": "We compared about 680 of our results with about 3 defects for each 100 sites, in PBEsol, with the dilute limit by another method and program, which they needn't match exactly. In hosts with ample carriers, about 530 defects with no spin gave a median of 0.99 times that limit, with four fifths between 0.78 and 1.22 times, and all between 0.3 and 2.5. Another 70 weak scatterers, whose limit is under 5 µΩ·cm, gave 0.8 to 2.3 times, and 34 that were run with spin 0.2 to 1.9. In semimetals and other hosts with few carriers, 46 gave 0.1 to 3.3 times. That leaves out the cases that we call unresolved and ten whose guests lay in another place, and no larger amount was compared. The functionals share these errors, so their spread is no bound on them.", "lab check": "This method narrowly passed its lab check on crystals. r²SCAN (or PBEsol, for three with moments) was off by a factor of 1.32 on average, where our limit for passing is 1.35, against the measured residual resistivities of 21 crystals with 2 to 26% of vacancies or solutes. It gave 0.6 to 1.3 times the measured value, but 3.5 times for one nitride whose perfect crystal is unstable. It put in the right order all ten pairs that differ only in amount, and whose measured values differ by over 20%. None had interstitials or exchanged atoms, and none was of NiAl, TiN, Ru, Mo, Rh or Ir.", "doubts": ["Its moments began parallel, and its electrons' spins never flip. Unaligned moments or spin–orbit coupling could raise the value. r²SCAN tends to overestimate metals' moments.", "Some of these results are doubtful; see the notes after them."], "the methods' range, as % of their mean": 21, "the first cell": {"vectors, Å": [[0.002, -10.664, -6.946], [-0.003, -7.112, 10.424], [-14.211, 0.0, 0.004]]}, "notes_on_the_results": {"doubts": ["In PBEsol, r²SCAN and LDA a higher range of η moves the value by over 20%.", "In LDA the value may be too high, since it would fall by over 15% if each spin's were taken less the perfect crystal's, which should be zero.", "The perfect crystal should give zero, but gives 3.1 µΩ·cm in PBEsol, 2.1 µΩ·cm in r²SCAN and 4.2 µΩ·cm in LDA, as the fit can take low transitions between a crystal's own bands for scattering. This value may be too high by about as much.", "Any ferromagnetism of this crystal is weak, depends on the functional, and may not be the real crystal's."]}, "run_times": ["relaxations with the learned potential PET-MAD, and not DFT, 4 runs (208 atoms): 23 to 36 s each on 4 vCPUs (AMD EPYC, Intel Xeon).", "PBEsol test for moments, in VASP, 4 runs (208 atoms): 2,523 to 3,612 s each on 32 vCPUs (AMD EPYC, Intel Xeon).", "PBEsol relaxation, in VASP, 4 runs (208 atoms): 1,809 to 8,332 s each on 32 vCPUs (AMD EPYC, Intel Xeon).", "r²SCAN single point with optical matrix elements, in VASP, 6 runs (208 atoms): 12,180 to 15,632 s each on 32 vCPUs (AMD EPYC, Intel Xeon).", "PBEsol single point with optical matrix elements, in VASP, 6 runs (208 atoms): 6,521 to 10,419 s each on 32 vCPUs (AMD EPYC, Intel Xeon).", "LDA single point with optical matrix elements, in VASP, 6 runs (208 atoms): 4,674 to 8,086 s each on 32 vCPUs (AMD EPYC, Intel Xeon)."]}